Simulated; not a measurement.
{"material": "amorphous C₆₁Si₃₉ at 2.772 g/cm³", "family": "covalent amorphous films", "design": {"base": "Si", "second": "C", "second_percent": 61, "third": null, "third_percent": 0, "fourth": null, "fourth_percent": 0, "packing": 103}, "nominal_atomic_percent": {"C": 61.0, "Si": 39.0}, "method": "One cell of this glass, which learned potentials quenched from the melt and DFT then relaxed. One cell's values scatter about the glass's. Springs hindered gas molecules from forming while it was hot, and where there is Si they also hinder any O from bonding to C or H. The density is an input. So fast a quench leaves far more dangling bonds than a real film has, and the composition may really crystallise or unmix. VASP then calculated the cells in r²SCAN+rVV10 at one k-point, without spin. A cell counts as relaxed if no force is over 0.15 eV/Å. A learned potential proposes how the ions follow a strain or a field, and directions in which it slides are pinned. That can leave one cell's modulus a fifth too high. The moduli are Voigt's averages, an upper bound. Neighbours are counted within 0.4 Å of the sum of their covalent radii but not across four-membered rings, and their means are over the atoms other than hydrogen. The mean bond length averages each kind of bond's median, and leaves out bonds to hydrogen. The formation energy is from the elements' crystals and molecules, whose runs had their own cutoff and k-meshes, with no correction. The electrons' responses are plain r²SCAN's. The spectrum is of independent electrons on a finer mesh, with the empty bands raised by HSE06's shift. The index is at 633 nm, from ε∞ in a finite field, with that spectrum's dispersion. A defect's absorption can pull a cell's index below √ε∞.", "check_against_measurements": {"summary": "Against measurements on deposited films, at their measured densities, this method's mean error, and its root-mean-square error in a change, were: Young's modulus 15% high and 31% (9 cases, and 4 with no value); index 31% high and 76% (10 cases, and 7 with no value); dielectric constant κ 4% low and 23% (13 cases, and 1 with no value). Over amorphous materials of all sorts, they were 1% high and 2% for 50 bond lengths, and 1% high and 13% for 53 coordination numbers. The index did no better than predicting no change. No formation energy or thermal conductivity was compared.", "properties": {"Young's modulus": {"bar": "missed, with an error in a change of 31%, against a bar of 22% and 143% for predicting no change", "least_change_taken_as_resolved": "37%"}, "dielectric constant κ": {"bar": "missed, with an error in a change of 23%, against a bar of 15% and 40% for predicting no change", "least_change_taken_as_resolved": "27%"}, "mean bond length": {"bar": "missed, with an error in a change of 2.7% among films, against a bar of 2% and 22% for predicting no change", "least_change_taken_as_resolved": "4%"}, "mean coordination number": {"bar": "missed, with an error in a change of 13% (15% among films), against a bar of 10% and 69% for predicting no change", "least_change_taken_as_resolved": "17%"}}, "failed": {"refractive index": "an error in a change of 76%, against a bar of 3.5% and 18% for predicting no change"}}, "atoms_in_the_cell": {"C": 61, "Si": 39}, "density_g_per_cm3": 2.772, "youngs_modulus_gpa": 298.889, "mean_coordination": 3.84, "mean_bond_length_angstrom": 1.851, "formation_energy_ev_per_atom": 0.327, "pressure_gpa": -6.53, "bulk_modulus_gpa": 160.228, "shear_modulus_gpa": 125.678, "hse06_gap_between_levels_at_gamma_ev": 0.346, "failures": ["It gave no response to a field. Its ε∞ was very uneven or far too large, as a level in the gap can make it, and is left out."], "structure_from_the_learned_potential": {"cubic_cell_side_angstrom": 10.307, "positions_angstrom": {"C": [[0.92, 2.75, 4.48], [1.488, 7.61, 2.487], [3.756, 9.682, 9.658], [1.745, 1.408, 0.796], [5.753, 2.381, 8.416], [2.817, 10.117, 6.463], [2.517, 4.828, 0.058], [10.161, 3.585, 9.189], [5.18, 5.511, 5.181], [10.096, 9.574, 9.928], [5.893, 3.34, 0.313], [7.043, 5.234, 1.473], [3.176, 6.228, 0.079], [7.159, 4.309, 0.196], [5.543, 5.358, 1.678], [10.157, 9.029, 6.714], [9.658, 5.769, 0.528], [7.744, 7.756, 7.313], [8.912, 2.922, 1.944], [3.976, 1.283, 4.24], [0.955, 3.526, 5.613], [7.542, 0.484, 4.337], [7.6, 9.382, 4.803], [2.041, 7.021, 5.49], [5.342, 7.834, 3.235], [9.075, 1.989, 6.728], [1.452, 9.099, 2.612], [8.274, 7.696, 8.542], [4.734, 8.143, 1.755], [2.005, 3.324, 6.582], [5.032, 1.065, 1.038], [5.434, 7.303, 8.005], [7.252, 7.642, 9.641], [6.258, 1.817, 0.411], [3.226, 5.033, 3.305], [1.86, 2.408, 2.009], [6.961, 0.751, 3.101], [8.581, 8.017, 2.004], [10.192, 0.502, 9.079], [6.298, 1.372, 9.246], [5.563, 3.297, 2.884], [0.047, 4.64, 6.09], [4.721, 8.459, 4.614], [6.489, 0.02, 8.765], [4.012, 7.57, 7.644], [5.27, 3.581, 9.139], [2.8, 2.056, 8.729], [5.766, 10.241, 7.344], [6.354, 7.662, 7.055], [5.04, 3.889, 1.547], [0.19, 5.287, 3.256], [7.882, 3.914, 4.612], [2.547, 8.846, 10.132], [1.776, 9.83, 3.819], [0.979, 6.679, 8.454], [6.872, 9.263, 9.885], [4.303, 2.208, 5.48], [5.996, 6.782, 9.259], [8.199, 6.692, 4.815], [7.621, 4.703, 7.379], [2.459, 4.4, 7.322]], "Si": [[2.899, 7.704, 1.265], [4.458, 3.912, 4.479], [0.711, 5.221, 9.681], [4.914, 6.013, 3.33], [4.028, 9.517, 7.794], [3.336, 3.82, 8.899], [2.098, 1.535, 3.682], [4.935, 6.582, 0.481], [7.846, 2.108, 5.429], [8.691, 8.23, 5.85], [7.419, 3.852, 2.848], [9.704, 0.493, 7.382], [2.634, 7.329, 8.998], [1.801, 6.173, 3.779], [8.494, 9.568, 0.713], [7.026, 5.282, 5.723], [1.256, 9.869, 0.838], [10.151, 6.698, 2.064], [0.918, 1.98, 9.456], [8.043, 6.698, 0.807], [3.057, 3.972, 1.7], [6.072, 9.028, 5.877], [1.334, 5.822, 6.83], [10.081, 8.149, 8.539], [5.777, 1.772, 6.654], [5.269, 1.475, 2.855], [7.86, 1.355, 1.58], [9.301, 5.191, 4.658], [3.957, 7.021, 5.786], [5.215, 9.54, 0.571], [6.596, 4.934, 8.82], [8.984, 3.95, 0.349], [9.213, 3.72, 7.451], [3.545, 9.871, 4.7], [3.444, 1.127, 10.216], [0.26, 3.334, 2.826], [1.443, 8.975, 5.714], [2.915, 1.728, 6.859], [7.431, 7.945, 3.513]]}}, "structure_relaxed_by_dft": {"cubic_cell_side_angstrom": 10.307, "positions_angstrom": {"C": [[0.899, 2.738, 4.486], [1.49, 7.617, 2.497], [3.768, 9.684, 9.662], [1.74, 1.422, 0.801], [5.766, 2.371, 8.423], [2.819, 10.107, 6.469], [2.518, 4.824, 0.043], [10.158, 3.589, 9.187], [5.176, 5.51, 5.192], [10.078, 9.572, 9.904], [5.891, 3.341, 0.323], [7.051, 5.244, 1.489], [3.17, 6.234, 0.078], [7.152, 4.307, 0.215], [5.541, 5.356, 1.689], [10.161, 9.024, 6.7], [9.646, 5.776, 0.521], [7.748, 7.727, 7.32], [8.91, 2.933, 1.946], [3.974, 1.279, 4.231], [0.958, 3.529, 5.61], [7.569, 0.477, 4.316], [7.572, 9.381, 4.823], [2.041, 7.024, 5.492], [5.333, 7.828, 3.235], [9.088, 1.976, 6.731], [1.438, 9.112, 2.628], [8.267, 7.731, 8.554], [4.724, 8.145, 1.762], [2.027, 3.342, 6.557], [5.013, 1.085, 1.048], [5.426, 7.293, 8.007], [7.229, 7.684, 9.647], [6.26, 1.821, 0.424], [3.23, 5.034, 3.31], [1.858, 2.427, 2.015], [6.968, 0.67, 3.055], [8.599, 8.015, 2.01], [10.193, 0.507, 9.072], [6.31, 1.371, 9.259], [5.572, 3.298, 2.894], [0.048, 4.636, 6.105], [4.695, 8.441, 4.611], [6.504, 0.012, 8.785], [4.007, 7.573, 7.642], [5.273, 3.562, 9.152], [2.777, 2.053, 8.714], [5.765, 10.235, 7.347], [6.352, 7.623, 7.052], [5.034, 3.889, 1.545], [0.202, 5.281, 3.254], [7.883, 3.922, 4.614], [2.536, 8.865, 10.148], [1.749, 9.844, 3.823], [0.97, 6.683, 8.443], [6.881, 9.262, 9.894], [4.312, 2.207, 5.49], [5.997, 6.783, 9.262], [8.192, 6.697, 4.795], [7.604, 4.688, 7.38], [2.497, 4.411, 7.292]], "Si": [[2.9, 7.69, 1.265], [4.471, 3.904, 4.483], [0.697, 5.234, 9.671], [4.921, 6.006, 3.333], [4.028, 9.513, 7.807], [3.339, 3.818, 8.885], [2.095, 1.528, 3.682], [4.942, 6.586, 0.483], [7.9, 2.107, 5.384], [8.685, 8.207, 5.846], [7.42, 3.867, 2.848], [9.75, 0.481, 7.342], [2.617, 7.342, 8.997], [1.804, 6.171, 3.784], [8.506, 9.574, 0.747], [7.016, 5.283, 5.732], [1.24, 9.884, 0.824], [10.151, 6.698, 2.068], [0.925, 1.995, 9.454], [8.035, 6.71, 0.802], [3.065, 3.971, 1.693], [6.063, 9.006, 5.893], [1.341, 5.825, 6.824], [10.062, 8.151, 8.533], [5.829, 1.763, 6.633], [5.299, 1.462, 2.86], [7.871, 1.371, 1.593], [9.302, 5.191, 4.663], [3.954, 7.015, 5.793], [5.216, 9.561, 0.605], [6.602, 4.954, 8.838], [8.987, 3.953, 0.355], [9.208, 3.712, 7.459], [3.547, 9.876, 4.706], [3.428, 1.135, 10.209], [0.254, 3.347, 2.829], [1.461, 8.935, 5.736], [2.918, 1.727, 6.834], [7.413, 7.969, 3.502]]}}, "run_times": ["melt and quenches on learned NEPs in LAMMPS, and an anneal on PET-MAD-S 1.6, 6 runs (100 atoms): 4,578 to 7,301 s each on 4 vCPUs (AMD EPYC).", "r²SCAN+rVV10 relaxation in VASP, 6 runs (100 atoms): 265 to 920 s each on 16 vCPUs (AMD EPYC, Intel Xeon).", "r²SCAN response to a field in VASP, with no result, 3 runs: 33 to 75 s each on 16 vCPUs (AMD EPYC, Intel Xeon).", "r²SCAN+rVV10 elastic constants in VASP, 6 runs (100 atoms): 592 to 1,261 s each on 16 vCPUs (AMD EPYC).", "HSE06 levels in VASP, 4 runs (100 atoms): 84 to 386 s each on 16 vCPUs (AMD EPYC, Intel Xeon).", "r²SCAN optical spectrum in VASP, 4 runs (100 atoms): 282 to 481 s each on 16 vCPUs (AMD EPYC, Intel Xeon).", "r²SCAN response to a field in VASP (100 atoms): 1,684 s on 16 vCPUs (AMD EPYC).", "r²SCAN+rVV10 force constants in VASP (100 atoms): 857 s on 16 vCPUs (AMD EPYC)."]}